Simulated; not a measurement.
{"formula": "SrHgGa2Cl8", "space_group": "R-3", "property": "orbital make-up of the electronic states", "method": {"name": "r²SCAN+rVV10, with Löwdin's projections of the states", "program": "our DFT code", "known_error": "In our tests on 61 crystals, our DFT code and VASP agreed within 0.05 eV on a centre and 1 point on a share nine times in ten, but another choice of orbitals often changes a share by 10 to 60% of itself, and typically moves a centre by 0.1 eV, or by 0.3 for an early metal's d and 0.7 for a metal's p."}, "notes": ["Our DFT code projects the states on free atoms' orbitals, made orthogonal by Löwdin's method, and our own script averages over energy, so counts and shares are approximate.", "A shell's centre is the mean energy of the middle 80% of its filled states, over all its element's atoms, and its marks are the means around their 10% and 90% points. Its count includes its share of the bonds, so a formally empty shell has one too.", "Energies are from the valence-band top, and states are counted down to −17 eV. A shell may have gaps between its marks, so its centre is a mean and needn't be a level. Weight in a distant band can pull a mark far out, and the centre too.", "The shares of the highest filled and the lowest empty state are means over any states that are degenerate with them. Those within 0.3 eV can differ, since a flatter band nearby can outweigh that state.", "The empty d shell of Sr is projected on for the shares, and not for the counts.", "The d shell of Sr is wide enough to take in part of the neighbours' states, so its weight in the filled states can be too high.", "These states are calculated without spin–orbit coupling, which would split Hg 5d.", "The remaining notes are on the crystal's structure and ground state.", "The gap of a halide in r²SCAN+rVV10 is typically 25 to 35% too narrow, by our tests."], "caution": "Some of these results are doubtful; see the notes after them.", "values": {"filled_shells": {"Hg 5d": {"electrons_per_atom": 10.0, "centre_eV": -3.85, "lower_mark_eV": -4.0, "upper_mark_eV": -3.5}, "Ga 4s": {"electrons_per_atom": 0.8, "centre_eV": -9.65, "lower_mark_eV": -16.5, "upper_mark_eV": -7.2}, "Ga 4p": {"electrons_per_atom": 1.5, "centre_eV": null, "lower_mark_eV": null, "upper_mark_eV": -3.9}, "Cl 3p": {"electrons_per_atom": 5.5, "centre_eV": -3.54, "lower_mark_eV": -5.5, "upper_mark_eV": -2.3}}, "shares_within_0.3_eV_of_the_valence_band_top_percent": {"Cl 3p": 14, "the rest": 86}, "shares_within_0.3_eV_of_the_conduction_band_bottom_percent": {"Ga 4s": 42, "Cl 3p": 26, "Sr 4d": 16, "Ga 4p": 1, "the rest": 15}, "shares_of_the_highest_filled_state_percent": {"Cl 3p": 15, "the rest": 85}, "shares_of_the_lowest_empty_state_percent": {"Ga 4s": 38, "Cl 3p": 24, "Ga 4p": 1, "the rest": 37}}, "structure": {"cell": {"a": 6.529, "c": 27.624}, "sites": [["Sr", "3a", 0, 0, 0], ["Hg", "3b", 0, 0, 0.5], ["Ga", "6c", 0, 0, 0.2422], ["Cl", "6c", 0, 0, 0.1655], ["Cl", "18f", 0.0303, 0.3263, 0.2736]], "relaxed_in": "r²SCAN+rVV10", "starting_structure": "a calculated one from the Alexandria database"}, "ground_state": {"method": "r²SCAN+rVV10", "program": "our DFT code", "energy_above_hull_meV_per_atom": 70, "magnetic_order": "none"}, "notes_on_the_results": {"notes": ["Part of Ga 4p lies far down, among the s bands, which pull its lower mark down to −16.6 eV, and can pull its centre too, which comes out at −8.65 eV, so neither is given as a value.", "The rest of the states lies in shells that aren't named, such as most elements' outer s, or in no orbital, as between the atoms. At the valence-band top it is so large that the named shells are a poor description. Most metals' empty p shells aren't projected on, so their neighbours' counts and shares take in part of that weight.", "The remaining notes are on the crystal's structure and ground state.", "The crystal's relaxation moved far from the starting structure.", "The crystal's strongest bonds, judged by their lengths, formed layers before its relaxation, and now form a three-dimensional network."]}, "run_times": {"this_property": ["Our DFT code, r²SCAN+rVV10 single point with density of states, 2 runs (12 atoms, 5×5×5 k-mesh, 10×10×10 k-mesh for the density of states): 43 to 72 s each on 16 vCPUs (Intel Xeon).", "Of these, the runs added for the analysis of the shells (methods run: r²SCAN+rVV10) used 11 vCPU-minutes.", "Of these, the runs added for the analysis of the band edges (methods run: r²SCAN+rVV10) used 19 vCPU-minutes.", "A calculation may also rest on runs that weren't added for it."]}}